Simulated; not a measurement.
{"formula": "RhSbS", "space_group": "P2_13", "property": "Bader charges", "method": {"name": "r²SCAN, with Bader's analysis of the density", "program": "our DFT code", "known_error": "In our tests on over 100 crystals, our DFT code's and VASP's mean charges of an element differed by 0.01 e in the median, and by about 0.3 e at most, in perchlorates, where our DFT code's match a calculation with all the electrons."}, "notes": ["A Bader charge is not an oxidation state: in a salt it's usually smaller, and in an alloy it also counts how the atoms share the space.", "Our own script averages the atoms' charges, and gives any maximum of the density on a bond between two like atoms of a non-metal or metalloid to those atoms.", "The values leave out spin–orbit coupling."], "caution": "The crystal's structure or ground state is in some doubt; see the notes after the results.", "structure": {"cell": {"a": 6.07}, "sites": [["Rh", "4a", 0.261, 0.261, 0.261], ["Sb", "4a", 0.6296, 0.6296, 0.6296], ["S", "4a", 0.8674, 0.8674, 0.8674]], "relaxed_in": "r²SCAN", "starting_structure": "a calculated one from the Materials Project"}, "values": {"mean_charges_e": {"Rh": -0.09, "Sb": 0.77, "S": -0.69}, "mean_basin_volumes_Å3": {"Rh": 16.9, "Sb": 20.1, "S": 18.9}}, "ground_state": {"method": "r²SCAN", "program": "our DFT code", "energy_above_hull_meV_per_atom": 0, "magnetic_order": "none"}, "notes_on_the_results": {"notes": ["The remaining notes are on the crystal's structure and ground state.", "Only estimates put some other structures of this formula higher, so one may still be lower. They rest partly on a stored DFT result in VASP's r²SCAN+D3, shifted by a fit to the scale of our DFT code's r²SCAN, and partly on a structure that a learned potential relaxed, and DFT didn't.", "Without spin–orbit coupling, a narrow gap in r²SCAN of a compound of Sb, Te, Hg or Tl can be too wide as well as too narrow."]}, "run_times": {"this_property": ["Our DFT code, r²SCAN single point with Bader charges (12 atoms, 250 k-points): 12 s on 4 vCPUs (AMD EPYC)."]}}